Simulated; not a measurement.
{"formula": "Ta5MnRu6", "space_group": "Immm", "property": "electric field gradients and quadrupole couplings", "method": {"name": "r²SCAN", "program": "dft", "known_error": "In our tests on 74 crystals, none a known magnet or with a U, 83 quadrupole couplings lay typically 10% from the measured ones, but small ones can be far off, and in four salts with nearly degenerate d orbitals Fe's Mössbauer splittings were mostly 1.6 to 3 times too large."}, "notes": ["The gradients are for atoms at rest. Vzz is the tensor's principal value of largest size. A coupling is the size of eQVzz/h, for the isotope's tabulated quadrupole moment Q (Stone, IAEA, INDC(NDS)-0833, 2021). A site's number counts its element's sites in the structure's order.", "Spin–orbit coupling is left out, which can move the gradients at and beside Ta. In our tests it moved some heavy elements' by next to nothing, and Bi's in Bi₂Se₃ by over half.", "The gradients are those of the magnetic state, whose order, uneven filling of the orbitals or slight distortion can give a site a gradient or an asymmetry that the structure's symmetry forbids. Where it makes a site's atoms differ, the largest is given. An NQR line leaves out the hyperfine field of that order, which would split it.", "The remaining notes are on the crystal's structure and ground state.", "r²SCAN can give a metal moments that are too large, or that the real one lacks, and can choose the wrong order."], "caution": "Some of these results are doubtful; see the notes after them.", "structure": {"cell": {"a": 4.448, "b": 6.255, "c": 13.325}, "sites": [["Ta", "2a", 0, 0, 0], ["Ta", "4i", 0, 0, 0.337], ["Ta", "4j", 0.5, 0, 0.1652], ["Mn", "2d", 0.5, 0, 0.5], ["Ru", "4h", 0, 0.2514, 0.5], ["Ru", "8l", 0, 0.2492, 0.1686]], "relaxed_in": "r²SCAN", "starting_structure": "a calculated one from the Alexandria database"}, "values": {"sites": {"Ta1": {"Vzz_1e21_V_per_m2": -9.2, "asymmetry": 0.84, "isotope": "181Ta", "quadrupole_coupling_size_MHz": 705, "highest_NQR_line_MHz": 140}, "Ta2": {"Vzz_1e21_V_per_m2": -4.17, "asymmetry": 0.94, "isotope": "181Ta", "quadrupole_coupling_size_MHz": 320, "highest_NQR_line_MHz": 62.0}, "Ta3": {"Vzz_1e21_V_per_m2": -1.02, "asymmetry": 0.38, "isotope": "181Ta", "quadrupole_coupling_size_MHz": 78.5, "highest_NQR_line_MHz": 16.6}, "Mn": {"Vzz_1e21_V_per_m2": -0.36, "asymmetry": 0.64, "Vzz_axis": "along a", "isotope": "55Mn", "quadrupole_coupling_size_MHz": 2.85, "highest_NQR_line_MHz": 0.799}, "Ru1": {"Vzz_1e21_V_per_m2": 2.41, "asymmetry": 0.41, "isotope": "101Ru", "quadrupole_coupling_size_MHz": 26.8, "highest_NQR_line_MHz": 7.78}, "Ru2": {"Vzz_1e21_V_per_m2": -1.5, "asymmetry": 0.21, "isotope": "101Ru", "quadrupole_coupling_size_MHz": 16.7, "highest_NQR_line_MHz": 4.98}}}, "ground_state": {"method": "r²SCAN", "program": "dft", "energy_above_hull_meV_per_atom": 20, "magnetic_order": "ferromagnetic"}, "notes_on_the_results": {"notes": ["By Löwdin's projections, Mn's d orbitals hold 5.48 electrons, and dxy + dx²−y² − (dxz + dyz)/2 − dz² is 0.00, with z along the axis of Vzz. These counts move charge from anions to cations, so they compare only between sites with like neighbours, and to about 0.03 electron. A positive imbalance makes Vzz more positive, but uneven p orbitals, which aren't counted, often outweigh it.", "At Ta1, Ta2, Ta3, Ru1 and Ru2, a coarser mesh of k-points may change the gradient by up to a quarter, or by 0.04 × 10²¹ V/m² where it is small.", "Where the asymmetry is near 1, Vzz's sign and axis say little."]}, "run_times": {"this_property": ["r²SCAN single point with electric field gradients, 2 runs (12 atoms, spin-polarised): 32 s (480 k-points) and 73 s (1,080 k-points) on 16 vCPUs (AMD EPYC).", "r²SCAN single point (12 atoms, 480 k-points, spin-polarised): 48 s on 16 vCPUs (AMD EPYC).", "Together these used 41 vCPU-minutes."]}}